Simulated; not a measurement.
{"formula": "CrN", "space_group": "P-6m2", "property": "magnetic ordering temperature, exchange couplings and magnons", "method": {"name": "r²SCAN linear response, with a classical Monte Carlo", "program": "The DFT code and UppASD 6.0.2"}, "notes": ["The spins are turned slightly, with all the electrons free to relax, and the energy is mapped on E = −Σ J e·e over pairs of unit vectors, so a positive J favours parallel spins.", "The model leaves out anisotropy, which can hold a collinear order against a small gain.", "The Curie–Weiss temperature is much rougher than an ordering temperature, and can have the wrong sign where couplings compete.", "A coupling's neighbours are the number of such pairs that an atom of its first site has, on average.", "The remaining notes are on the crystal's structure and ground state.", "r²SCAN can give a metal moments that are too large, or that the real one lacks, and can choose the wrong order."], "caution": "Some of these results are doubtful; see the notes after them.", "values": {"neel_temperature_K": null, "mean_field_temperature_K": null, "curie_weiss_temperature_K": 475, "model_keeps_the_order": false, "magnon_bandwidth_meV": null, "mean_spins_with_what_they_induce_μB": {"Cr": 1.74}, "chief_couplings": [{"pair": "Cr–Cr", "distance_Å": 2.6, "neighbours": 2, "spins": "opposed", "J_meV": 9.1}, {"pair": "Cr–Cr", "distance_Å": 2.75, "neighbours": 4, "spins": "opposed", "J_meV": -68.6}, {"pair": "Cr–Cr", "distance_Å": 2.75, "neighbours": 2, "spins": "parallel", "J_meV": -41.3}, {"pair": "Cr–Cr", "distance_Å": 3.78, "neighbours": 12, "spins": "33% opposed", "J_meV": 27.9}, {"pair": "Cr–Cr", "distance_Å": 5.2, "neighbours": 2, "spins": "parallel", "J_meV": 24.4}, {"pair": "Cr–Cr", "distance_Å": 5.88, "neighbours": 12, "spins": "67% opposed", "J_meV": 7.7}, {"pair": "Cr–Cr", "distance_Å": 6.08, "neighbours": 4, "spins": "opposed", "J_meV": 4.5}, {"pair": "Cr–Cr", "distance_Å": 6.08, "neighbours": 8, "spins": "parallel", "J_meV": 2.7}, {"pair": "Cr–Cr", "distance_Å": 7.8, "neighbours": 2, "spins": "opposed", "J_meV": 8.1}]}, "structure": {"cell": {"a": 2.745, "c": 2.6}, "sites": [["Cr", "1a", 0, 0, 0], ["N", "1d", "1/3", "2/3", 0.5]], "relaxed_in": "r²SCAN", "starting_structure": "a calculated one from the Alexandria database"}, "ground_state": {"method": "r²SCAN", "program": "dft", "energy_above_hull_meV_per_atom": 333, "magnetic_order": "antiferromagnetic"}, "notes_on_the_results": {"notes": ["In this calculation it is a metal.", "All of one atom's couplings add up to: Cr +281 meV. In such a sum each counts as positive where it favours this order. The model fades them out between 12 and 24 Å, and each sum is of the faded ones, though the chief couplings are given whole. Pairs that the crystal's symmetry relates have different couplings in this order, which no Heisenberg model on a rigid lattice would give. One cause may be that the order strains the cell, so that the pairs' lengths differ from those listed by up to 0.06 Å. The couplings are therefore averaged, and then add up to: Cr +229 meV. In the model, parallel spins lie 53 meV per spin above this order, with the structure held.", "Cooled in UppASD, the model ends in a spiral or canted state, 38 meV per spin below this order. That gain is 24.9% of the cooled state's energy. In that state the Cr–Cr pairs at 2.75 Å that are parallel in this order have a mean cosine of −0.50, and the Cr–Cr pairs at 3.78 Å that are opposed in this order have a mean cosine of +0.50. That is for the averaged couplings. With those that were calculated, a small turn lowers this order's energy.", "In a classical Monte Carlo (UppASD) the cooled state orders at 726 K, against 1180 K in mean field. Since that state isn't the collinear order that was calculated, neither of its temperatures is given as a value. Couplings from small turns may not hold so far from the calculated order, so they suggest only that turning some spins would lower it.", "The response is on a k-mesh of 1,372 points, with a smearing of 0.1 eV.", "A metal's distant couplings converge slowly. In our test on 142 metals of up to 16 atoms, by the force theorem, a k-mesh 1.5 times as fine, with the couplings faded out by 36 Å, changed the mean-field temperature by a median 1%. It changed those stiffnesses and magnon speeds that we would give as values by a median 3%, and one in ten by over 14%, and it reversed the order's stability against small turns in 9 of the metals.", "The remaining notes are on the crystal's structure and ground state.", "The crystal lies 333 meV per atom above another structure of this formula, a measured one (COD 9016422) in space group Fm-3m.", "In its magnetic order, a distortion strains the crystal by up to 0.8% and shifts atoms by up to 0.05 Å, which is averaged out in the structure that is given."]}, "run_times": {"this_property": ["r²SCAN single point (8 atoms, 216 k-points, spin-polarised, light settings): 4 s on 4 vCPUs (AMD EPYC).", "r²SCAN single point with exchange couplings (8 atoms, 1,372 k-points, spin-polarised): 31 min on 8 vCPUs (Intel Xeon).", "UppASD, classical Heisenberg Monte Carlo temperature scan with the model's ground state (4 spins and 6,840 couplings per cell, supercells of some thousands of spins): 17 min on 4 vCPUs (AMD EPYC).", "Together these used 5.3 vCPU-hours."]}}